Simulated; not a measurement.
{"material": "amorphous SiO₂/largely crystalline HfO₂ with an oxide layer of 75% Ba and 25% Ta", "family": "dipole layers between amorphous silica and largely crystalline hafnia", "design": {"dopant": "Ta", "codopant": "Ba", "share": 75}, "added_cations_1e14_per_cm2": {"Ba": 5.44, "Ta": 1.81}, "method": "Learned potentials made this structure. NEP89 quenched the two films, and PET-MAD relaxed them, and then, with every mass set to 25 u, melted the middle of the stack at 5000 K, held it at 3200 K for 4.5 ps, cooled it to 1400 K in 9 ps and then to 100 K, and relaxed it. r²SCAN at 500 eV (PAW, Γ point, dipole correction) then relaxed it for up to 12 steps, towards 0.12 eV/Å. Atoms tagged 0 stayed where the potentials put them, and those tagged 2 moved as one body. The undoped stacks' and crystalline oxides' values were calculated beforehand in the DFT code, with the same PAW files. A threshold shift is the vacuum step of a blank, which is the same stack with a layer of HfO₂, less this stack's.", "check_against_measurements": "This method missed its check: for six elements, differences between mean shifts were 0.32 V off, where 0.25 was allowed and predicting no change gives 0.44. That supports a large change's direction, and not its size. The other quantities are unchecked. No measured shift was compared for Ba.", "limits": "There is no silicon channel, gate metal or fixed charge, and the layer was put at the interface by hand. The potentials have no explicit long-range electrostatics. PET-MAD's energies favour large dipoles more than r²SCAN's do, so it probably exaggerates differences between layers. The slab's free faces can set its gap. The melt's height is fixed by an assumed volume for each oxide, which the added thickness mostly repeats.", "note": "This is one small glass. Its step scatters from glass to glass by 0.6 to 1.2 V, depending on the layer, so only the mean of many is a prediction. A state's shares are as the DFT code divides it among the atoms, and another division would give other shares.", "zero_of_the_shifts": "The blank only adds HfO₂ to HfO₂, which should shift nothing, yet its vacuum step lies 0.26 ± 0.05 V from that of the stack with no layer, for an unknown cause. So the zero of these shifts is unsure by about that much, and those from the blank were mostly more negative than the measured ones.", "threshold_shift_of_all_cells_V": {"mean": -1.09, "standard_error": 0.079, "cells": 127, "mean_from_the_stack_with_no_layer": -0.825}, "r2SCAN": {"vacuum_step_hafnia_less_silica_eV": -1.017, "slab_gap_eV": 4.258, "highest_filled_state_shares": {"O": 0.95, "Si": 0.01, "Hf": 0.01, "Ba": 0.02, "Ta": 0.02}, "lowest_empty_state_shares": {"O": 0.39, "Si": 0.0, "Hf": 0.61, "Ba": 0.0, "Ta": 0.0}, "threshold_shift_V": -0.352, "largest_force_left_eV_per_angstrom": 0.796, "dopants": {"Ba": {"effective_coordination_number": 5.13, "oxygen_bond_angstrom": 2.71, "share_of_its_oxygens_on_Si": 0.5, "share_of_its_oxygens_on_Hf": 0.42}, "Ta": {"effective_coordination_number": 4.69, "oxygen_bond_angstrom": 1.932, "share_of_its_oxygens_on_Si": 0.18, "share_of_its_oxygens_on_Hf": 0.64}}, "Si_O_Si_bridges": 44, "oxygens_on_one_Si": 8, "O_O_bonds": 0}, "structure_from_the_learned_potentials": {"cell_angstrom": [10.5, 10.5, 30.0], "elements": "O O Si O O O O Si Si O O Si O O O Si O O Si Si Si O O Si O O O Si O O Si Si O O O O O Si Si O O O Si Si O O Si O O Si O O O O O O O O O Si O Si Si O O O O Si Si O O Si Hf O O O Hf Hf O O O Hf O Hf O Hf Hf O O Hf Hf O O O O Hf O O O O Hf Hf O Hf Hf O O O O O O O O O Hf Hf Hf Hf O O O O O Hf O O Hf O O O O Hf O O O Hf Hf O O O Hf O O O Ba O O Ta O O Ta O Ba O O Ba O O Ba Ba Ba O O", "tags": "1000101110101100011011011111001100111011010100010001010111100101000010001122121211112122222221222112121221121122111212221221111111121222112212211111111111111111111", "positions_angstrom": [[9.783, 2.944, 10.344], [0.514, 7.755, 8.2], [7.578, 5.099, 6.238], [5.448, 2.96, 7.592], [9.875, 0.825, 11.734], [6.96, 9.418, 6.021], [7.81, 7.282, 11.017], [8.833, 6.041, 11.104], [2.63, 0.54, 9.633], [1.35, 4.02, 5.654], [4.438, 10.08, 13.271], [0.034, 3.964, 6.638], [1.253, 1.405, 9.823], [6.161, 2.52, 14.26], [3.249, 5.728, 5.884], [6.077, 6.374, 8.492], [7.47, 6.648, 5.664], [9.868, 6.147, 9.895], [10.183, 1.364, 10.203], [3.808, 7.034, 6.648], [8.317, 3.116, 11.082], [7.999, 4.673, 10.919], [5.039, 7.69, 5.82], [9.38, 1.524, 13.228], [3.73, 8.018, 10.876], [7.885, 9.87, 10.584], [7.332, 2.027, 10.375], [4.985, 4.89, 10.901], [6.71, 7.757, 7.925], [0.316, 5.029, 7.83], [6.862, 0.482, 9.989], [4.386, 0.444, 11.948], [4.504, 6.445, 8.022], [2.979, 3.756, 7.725], [8.378, 0.819, 14.316], [2.96, 0.251, 11.181], [9.67, 6.104, 12.527], [4.164, 3.02, 8.549], [0.166, 7.473, 12.736], [0.221, 2.052, 13.947], [4.05, 3.232, 5.401], [1.977, 6.161, 9.623], [5.555, 2.891, 5.986], [8.259, 8.728, 11.696], [9.461, 0.794, 8.832], [3.743, 1.508, 8.958], [9.966, 0.881, 7.303], [5.512, 0.192, 10.814], [0.534, 10.145, 6.99], [2.902, 4.169, 6.134], [2.411, 9.718, 8.73], [5.86, 5.954, 10.053], [6.595, 4.036, 5.474], [5.728, 4.275, 12.212], [0.008, 2.388, 7.026], [7.529, 8.733, 13.118], [8.522, 2.818, 12.654], [3.611, 5.529, 11.514], [4.354, 2.05, 12.308], [0.559, 6.25, 8.841], [9.084, 4.483, 6.073], [5.064, 3.172, 13.283], [1.488, 8.949, 7.644], [4.484, 3.719, 9.938], [8.576, 0.774, 6.493], [6.12, 1.372, 5.811], [6.996, 5.216, 7.774], [7.029, 0.372, 6.747], [2.722, 6.836, 10.929], [2.605, 8.134, 6.758], [6.599, 0.377, 8.372], [6.583, 7.89, 6.301], [1.883, 2.062, 18.997], [2.953, 9.206, 20.938], [6.523, 5.585, 24.59], [1.604, 0.337, 22.784], [4.507, 3.915, 20.436], [2.715, 9.084, 23.066], [5.016, 5.929, 17.162], [9.381, 3.835, 22.586], [5.666, 2.175, 20.708], [1.79, 5.374, 19.28], [8.299, 3.806, 18.785], [9.367, 4.035, 20.427], [4.08, 2.087, 24.555], [1.782, 9.267, 19.218], [0.128, 0.333, 24.172], [4.134, 0.337, 22.59], [9.329, 2.086, 24.546], [2.718, 2.086, 23.075], [7.965, 5.584, 23.063], [9.328, 5.589, 24.542], [6.524, 9.08, 24.591], [10.408, 8.727, 19.848], [1.272, 2.085, 24.599], [5.379, 0.331, 24.176], [4.131, 3.834, 22.591], [10.391, 5.917, 19.81], [4.779, 8.21, 18.298], [6.85, 3.832, 22.784], [4.366, 7.502, 20.436], [5.378, 7.332, 24.169], [0.64, 3.544, 19.683], [5.379, 3.833, 24.176], [7.966, 2.084, 23.068], [8.12, 5.566, 20.971], [2.933, 5.421, 20.973], [1.601, 3.835, 22.785], [5.39, 5.804, 20.128], [2.102, 8.745, 17.32], [9.378, 7.333, 22.579], [6.851, 0.333, 22.781], [3.737, 7.757, 15.391], [8.111, 0.234, 18.907], [6.999, 2.106, 19.085], [0.126, 3.834, 24.174], [6.504, 9.329, 18.478], [2.715, 5.586, 23.069], [1.27, 5.587, 24.593], [9.382, 0.338, 22.584], [7.884, 5.501, 16.615], [4.129, 7.332, 22.585], [6.523, 2.081, 24.595], [4.414, 0.463, 20.466], [8.474, 2.083, 20.784], [0.582, 0.605, 19.575], [9.358, 0.118, 20.427], [3.057, 2.084, 20.926], [7.26, 2.017, 16.886], [2.629, 7.287, 19.317], [3.127, 3.791, 18.963], [0.126, 7.334, 24.166], [8.168, 9.074, 21.018], [1.598, 7.335, 22.774], [4.081, 9.082, 24.541], [7.965, 9.083, 23.061], [6.73, 5.505, 18.147], [1.532, 2.274, 17.114], [6.849, 7.334, 22.774], [1.272, 9.081, 24.591], [8.984, 7.333, 20.343], [9.33, 9.085, 24.536], [4.079, 5.587, 24.546], [2.215, 5.76, 17.3], [4.006, 3.48, 16.499], [9.902, 8.584, 11.79], [6.916, 9.712, 16.489], [3.491, 7.227, 17.11], [5.754, 3.694, 18.658], [5.535, 9.158, 20.485], [6.605, 0.956, 15.518], [7.604, 7.445, 18.802], [2.521, 10.163, 15.179], [1.582, 6.989, 12.098], [4.82, 0.91, 15.859], [1.832, 3.412, 12.382], [3.802, 3.863, 13.994], [3.058, 0.364, 18.922], [9.59, 3.304, 16.305], [5.101, 7.678, 13.033], [8.544, 7.844, 15.413], [5.605, 0.614, 18.738], [0.271, 7.945, 14.24]]}, "structure_after_r2SCAN": {"cell_angstrom": [10.5, 10.5, 30.0], "elements": "O O Si O O O O Si Si O O Si O O O Si O O Si Si Si O O Si O O O Si O O Si Si O O O O O Si Si O O O Si Si O O Si O O Si O O O O O O O O O Si O Si Si O O O O Si Si O O Si Hf O O O Hf Hf O O O Hf O Hf O Hf Hf O O Hf Hf O O O O Hf O O O O Hf Hf O Hf Hf O O O O O O O O O Hf Hf Hf Hf O O O O O Hf O O Hf O O O O Hf O O O Hf Hf O O O Hf O O O Ba O O Ta O O Ta O Ba O O Ba O O Ba Ba Ba O O", "tags": "1000101110101100011011011111001100111011010100010001010111100101000010001122121211112122222221222112121221121122111212221221111111121222112212211111111111111111111", "positions_angstrom": [[9.774, 2.962, 10.189], [0.514, 7.755, 8.2], [7.578, 5.099, 6.238], [5.448, 2.96, 7.592], [9.979, 0.906, 11.713], [6.96, 9.418, 6.021], [7.791, 7.26, 11.027], [8.708, 5.937, 10.956], [2.645, 0.541, 9.635], [1.35, 4.02, 5.654], [4.494, 10.384, 13.273], [0.034, 3.964, 6.638], [1.276, 1.418, 9.758], [6.453, 2.862, 14.113], [3.249, 5.728, 5.884], [6.077, 6.374, 8.492], [7.47, 6.648, 5.664], [9.82, 6.185, 9.839], [10.22, 1.393, 10.161], [3.808, 7.034, 6.648], [8.301, 3.1, 10.918], [7.87, 4.607, 10.574], [5.039, 7.69, 5.82], [9.51, 1.755, 13.138], [3.251, 8.175, 11.056], [8.073, 9.8, 10.518], [7.338, 1.909, 10.372], [4.994, 4.997, 10.875], [6.71, 7.757, 7.925], [0.316, 5.029, 7.83], [6.946, 0.358, 9.973], [4.557, 0.547, 11.841], [4.504, 6.445, 8.022], [2.979, 3.756, 7.725], [8.567, 1.003, 14.224], [3.048, 0.457, 11.191], [9.466, 5.761, 12.388], [4.164, 3.02, 8.549], [0.006, 6.998, 12.823], [0.341, 2.382, 13.783], [4.05, 3.232, 5.401], [1.953, 6.112, 9.636], [5.555, 2.891, 5.986], [8.319, 8.676, 11.698], [9.461, 0.794, 8.832], [3.743, 1.508, 8.958], [9.966, 0.881, 7.303], [5.595, -0.127, 10.745], [0.534, 10.145, 6.99], [2.902, 4.169, 6.134], [2.411, 9.718, 8.73], [5.828, 6.106, 10.06], [6.595, 4.036, 5.474], [5.762, 4.537, 12.222], [0.008, 2.388, 7.026], [7.498, 8.894, 13.038], [8.594, 2.953, 12.49], [3.636, 5.618, 11.496], [4.94, 2.14, 11.923], [0.559, 6.25, 8.841], [9.084, 4.483, 6.073], [5.248, 3.224, 13.126], [1.488, 8.949, 7.644], [4.522, 3.818, 9.891], [8.576, 0.774, 6.493], [6.12, 1.372, 5.811], [6.996, 5.216, 7.774], [7.029, 0.372, 6.747], [2.556, 6.789, 11.014], [2.605, 8.134, 6.758], [6.599, 0.377, 8.372], [6.583, 7.89, 6.301], [2.459, 2.836, 18.752], [3.515, 9.984, 20.746], [7.116, 6.373, 24.386], [2.197, 1.125, 22.58], [5.059, 4.651, 20.241], [3.308, 9.872, 22.862], [5.51, 6.688, 17.074], [9.974, 4.623, 22.382], [6.25, 2.957, 20.546], [2.342, 6.123, 19.096], [8.833, 4.604, 18.594], [9.939, 4.81, 20.213], [4.673, 2.875, 24.351], [2.342, 10.062, 19.049], [0.721, 1.121, 23.968], [4.727, 1.125, 22.386], [9.922, 2.874, 24.342], [3.311, 2.874, 22.871], [8.558, 6.372, 22.859], [9.92, 6.377, 24.338], [7.117, 9.868, 24.387], [10.983, 9.521, 19.703], [1.864, 2.873, 24.394], [5.972, 1.119, 23.971], [4.724, 4.622, 22.387], [10.936, 6.676, 19.565], [5.328, 8.966, 18.21], [7.443, 4.62, 22.58], [4.891, 8.247, 20.243], [5.971, 8.12, 23.965], [1.207, 4.305, 19.469], [5.972, 4.621, 23.972], [8.559, 2.872, 22.864], [8.705, 6.344, 20.778], [3.509, 6.202, 20.771], [2.194, 4.623, 22.581], [5.958, 6.554, 19.965], [2.64, 9.536, 17.161], [9.971, 8.121, 22.375], [7.444, 1.121, 22.577], [4.16, 8.362, 15.251], [8.713, 1.006, 18.715], [7.581, 2.86, 18.905], [0.719, 4.622, 23.97], [7.116, 10.039, 18.52], [3.308, 6.374, 22.865], [1.863, 6.375, 24.388], [9.975, 1.126, 22.38], [8.208, 6.176, 16.408], [4.722, 8.12, 22.381], [7.116, 2.869, 24.391], [4.977, 1.238, 20.288], [9.06, 2.865, 20.578], [1.15, 1.383, 19.327], [9.953, 0.892, 20.223], [3.635, 2.882, 20.722], [7.815, 2.743, 16.716], [3.142, 8.055, 19.145], [3.692, 4.556, 18.744], [0.719, 8.122, 23.962], [8.705, 9.855, 20.775], [2.19, 8.123, 22.57], [4.674, 9.87, 24.337], [8.558, 9.871, 22.857], [7.222, 6.233, 18.05], [2.186, 2.998, 16.857], [7.442, 8.122, 22.569], [1.865, 9.869, 24.387], [9.578, 8.098, 20.158], [9.923, 9.873, 24.332], [4.672, 6.375, 24.342], [2.728, 6.517, 17.139], [4.542, 4.305, 16.276], [9.915, 8.349, 12.049], [7.34, 10.365, 16.508], [4.001, 7.986, 16.993], [6.286, 4.418, 18.47], [6.078, 9.9, 20.396], [7.028, 1.546, 15.549], [8.194, 8.152, 18.624], [3.013, 11.277, 15.263], [1.405, 6.485, 12.152], [5.269, 1.597, 15.996], [1.873, 3.519, 12.079], [3.81, 3.486, 13.855], [3.636, 1.147, 18.735], [10.006, 4.376, 15.983], [5.082, 7.964, 12.904], [8.657, 8.459, 15.288], [6.214, 1.341, 18.653], [0.105, 7.085, 14.391]]}, "run_times": ["melt and quench of 2 cells with the learned potential PET-MAD, 64 runs (163 atoms): 2,052 to 5,131 s each on 4 vCPUs (AMD EPYC, Intel Xeon).", "r²SCAN relaxation, 128 runs (163 atoms): 124 to 1,197 s each on 16 vCPUs (AMD EPYC, Intel Xeon).", "HSE06 single point, 4 runs (163 atoms): 412 to 1,347 s each on 16 vCPUs (AMD EPYC, Intel Xeon)."]}